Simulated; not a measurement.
{"formula": "PbSe", "space_group": "P6_3mc", "property": "surface energy and band edges", "of": {"face": "(1 0 -1 3)", "terminations": ["half a plane of PbSe, with Pb at 1.04 Å beneath it as cut", "half a plane of PbSe, with Se at 0.34 Å beneath it as cut"]}, "method": {"name": "r²SCAN+rVV10 on a slab", "program": "dft"}, "notes": ["The cut leaves half of one plane on each side, and a face that ends in a whole plane can have very different values.", "The cut breaks 15.9 Pb–Se (2.98 to 3.22 Å) bonds per nm², for the two new faces together.", "The slab's two sides differ, so its energy and stress are their means, and any pair of numbers is in the order of the terminations.", "The slab is bare and stoichiometric. A learned potential (PET-OMat) chose its cut.", "The values leave out spin–orbit coupling.", "The remaining notes are on the crystal's structure and ground state.", "Without spin–orbit coupling, the gap in r²SCAN+rVV10 of a compound of Pb, Bi or Po can be far wider than the real one, as it is in PbTe and Bi₂Te₃.", "With spin–orbit coupling a gap in r²SCAN+rVV10 is usually too narrow, so it needn't be nearer the real one than the gap without."], "caution": "Some of these results are doubtful; see the notes after them.", "structure": {"cell": {"a": 4.233, "c": 7.626}, "sites": [["Pb", "2a", 0, 0, 0], ["Se", "2b", "1/3", "2/3", 0.2242]], "relaxed_in": "r²SCAN+rVV10", "starting_structure": "a calculated one from the Alexandria database", "slab": {"atoms": 80, "thickness_A": 20.9, "surface_cell": {"a": 8.47, "b": 13.55, "gamma": 81.0}}}, "values": {"mean_surface_energy_J_per_m2": null, "ionisation_energy_eV": null, "electron_affinity_eV": null}, "ground_state": {"method": "r²SCAN+rVV10", "program": "dft", "energy_above_hull_meV_per_atom": 56, "magnetic_order": "none"}, "notes_on_the_results": {"notes": ["As cut, the slab seems to have an electric field inside, from a polar cut or from charge that passes between its sides, and it wasn't relaxed. Another termination of this face needn't have one. Such a field tilts a slab's levels, and makes its energy depend on its thickness. So its figures are unreliable, and none is given as a value.", "The remaining notes are on the crystal's structure and ground state.", "The crystal lies 56 meV per atom above another structure of this formula, a measured one (COD 9011360) in space group Fm-3m."], "on_the_method": {"known_error": "None applies, since it gives no value."}}, "run_times": {"this_property": ["The learned potential PET-OMat, first guess at the structure, which DFT may not use (4 atoms): 10 s on 4 vCPUs (AMD EPYC).", "The learned potential PET-OMat, screening and relaxations of candidate slabs, 5 runs (at most 128 atoms): from 30 s (1 face) to 2.6 min (13 faces) on 16 vCPUs, summing to 5.0 min.", "r²SCAN+rVV10 relaxation in a fixed cell, 3 runs (18 k-points, cell with vacuum): from 17 s (16 atoms, 5 steps) to 40 s (16 atoms, 6 steps) on 16 vCPUs, summing to 84 s.", "r²SCAN+rVV10 single point, 10 runs: from 16 s (4 atoms, 280 k-points) to 2.0 min (4 atoms, 1,950 k-points) on 4 vCPUs (AMD EPYC), summing to 6.1 min.", "r²SCAN+rVV10 single point, 17 runs: from 14 s (8 atoms, 204 k-points) to 3.0 min (56 atoms, 52 k-points, cell with vacuum) on 16 vCPUs (AMD EPYC), summing to 22 min.", "r²SCAN+rVV10 single point with band energies (24 atoms, 28 k-points, bands at 26 k-points, cell with vacuum): 47 s on 16 vCPUs (AMD EPYC).", "r²SCAN+rVV10 single point with band energies (4 atoms, 196 k-points, bands at 1 k-point): 7 s on 4 vCPUs (AMD EPYC).", "HSE06 single point with band energies (4 atoms, 196 k-points, bands at 5 k-points): 49 s on 16 vCPUs (Intel Xeon).", "HSE06 single point (16 atoms, 12 k-points, cell with vacuum): 47 s on 16 vCPUs (AMD EPYC).", "Together these used 8.5 vCPU-hours.", "These runs were for 9 cuts of its faces together."]}}